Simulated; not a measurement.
{"formula": "NaNd3GeS7", "space_group": "P6_3", "property": "refractive index and optical absorption", "method": {"name": "r²SCAN by independent particles, moved to HSE06's gap, without excitons, local fields, phonons or spin–orbit coupling", "program": "our DFT code"}, "notes": ["The 4f electrons of Nd are held in the core, so every transition from or to them is missing, and the real crystal can absorb light below these onsets.", "The onsets share the error of HSE06's gap. In our tests on six semiconductors with 4f electrons in the core, HSE06's gap was narrower than the measured one, mostly an edge of absorption, by 0.35 eV on average and by up to 0.6.", "Coordinates of k are in the reciprocal axes of the conventional cell.", "The remaining notes are on the crystal's structure and ground state.", "Nd is calculated as trivalent, with its 4f electrons held in the core, so their moment and levels are left out. Its PAW file is pslibrary's, regenerated with an added f projector that was set by agreement with VASP.", "The gap in r²SCAN is usually too narrow, but the 4f levels that are left out, above all Pr's and Tb's, can really lie inside a wide gap, and make the real one narrower still."], "structure": {"cell": {"a": 10.282, "c": 5.846}, "sites": [["Na", "2a", 0, 0, 0], ["Nd", "6c", 0.127, 0.3603, 0.2702], ["Ge", "2b", "1/3", "2/3", 0.8542], ["S", "2b", "1/3", "2/3", 0.4806], ["S", "6c", 0.0915, 0.2576, 0.7482], ["S", "6c", 0.1075, 0.5874, 0.0082]], "relaxed_in": "r²SCAN", "starting_structure": "a calculated one from the Materials Project"}, "values": {"refractive_index_at_long_wavelengths": 2.51, "electronic_permittivity": 6.28, "refractive_index_at_589_nm": 2.65, "refractive_index_at_589_nm_by_polarisation": {"across c": 2.64, "along c": 2.66}, "birefringence_at_long_wavelengths": 0.015, "birefringence_at_589_nm": 0.015, "abbe_number": 14, "onset_of_direct_absorption_at_1_per_μm_eV": 3.37, "onset_above_band_gap_eV": 0.45, "onset_of_direct_absorption_at_10_per_μm_eV": 3.6, "direct_absorption_at_589_nm_per_μm": 0, "efficiency_of_an_ideal_solar_cell_0.5_μm_thick_by_direct_absorption_percent": 2.2}, "ground_state": {"method": "r²SCAN", "program": "our DFT code", "energy_above_hull_meV_per_atom": 3, "magnetic_order_without_4f_moments": "none"}, "notes_on_the_results": {"notes": ["Every transition is moved up by 0.56 eV, which makes the least direct gap 3.11 eV, as in HSE06. The band gap in HSE06 is 2.92 eV, and without phonons nothing is absorbed between the two.", "The transition across r²SCAN's least direct gap, at a point near k = (0.33, 0.17, 0), is weak: its Kane energy 2|p|²/m is 0.05 eV, as a mean over polarisations. The first transition at that point whose mean Kane energy is 1 eV or more lies 1.27 eV higher.", "Some polarisation reaches 1 per μm at 3.32 eV, and at 3.45 eV all of them do, a spread of 0.13 eV. By axis, it is first reached at 3.32 eV across c and 3.45 eV along c.", "Up to 10 eV, the mean ε₂, smoothed, has a peak of 11 at 6.0 eV.", "Sunlight (AM1.5G) offers 2.3 mA/cm² above the band gap of 2.92 eV, of which a film 500 nm thick on a mirror, with no reflection at its front, absorbs 0.9 by direct transitions. With only the radiative loss of a perfect absorber with that gap, a film's efficiency would be 2.2%."], "on_the_method": {"known_error": "We have no test with 4f electrons held in the core, and in our tests on 54 other crystals with direct gaps over 1.2 eV, it missed the refractive index measured below the gap by 3% on average."}}, "run_times": {"this_property": ["Our DFT code, HSE06 single point with band energies (24 atoms, 36 k-points, bands at 5 k-points): 5.2 min on 32 vCPUs (Intel Xeon).", "Our DFT code, r²SCAN single point with independent-particle optics, 2 runs (24 atoms, 45 k-points): 66 s (1 k-point for the optics, 76 empty bands) and 25 min (130 empty bands) on 4 vCPUs (AMD EPYC).", "Together these used 4.5 vCPU-hours."]}}